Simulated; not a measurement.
{"formula": "Rb4NaTl3I8", "space_group": "R-3m", "property": "relaxed structure and formation energy", "method": {"name": "r²SCAN+rVV10", "program": "our DFT code"}, "notes": ["A learned potential took the relaxation's first steps, and DFT finished it. No distortion of lower symmetry was looked for, except any that an order of spins or orbitals brings, so the crystal may be unstable against one.", "The values with spin–orbit coupling rest on a further run, with no atom moved. All the others leave it out. In our tests on six compounds, our DFT code and VASP differed by 0.01 eV per atom on average in the coupling's effect on the formation energy.", "The hull is built from a list of measured and predicted phases of these elements, in the same method. Most of those were relaxed by a learned potential and then loosely by DFT, which in a few left the potential's cell as it was.", "Without spin–orbit coupling, which lowers free atoms of Tl, Pb, Bi and Po, the cohesive energy is too high.", "A label such as Rb1 counts that element's sites, in the structure's order.", "The formation energy is relative to bcc Rb, bcc Na, hcp Tl and solid I₂.", "Our list of phases has no other structure of this formula, so none was compared.", "Without spin–orbit coupling, the gap in r²SCAN+rVV10 of a halide of Tl or Pb is typically about 10% too narrow.", "With spin–orbit coupling a gap in r²SCAN+rVV10 is usually too narrow, so it needn't be nearer the real one than the gap without."], "caution": "Some of these results are doubtful; see the notes after them.", "structure": {"cell": {"a": 10.005, "c": 24.51}, "sites": [["Rb", "3a", 0, 0, 0], ["Rb", "9e", 0.5, 0, 0], ["Na", "3b", 0, 0, 0.5], ["Tl", "9d", 0.5, 0, 0.5], ["I", "6c", 0, 0, 0.2463], ["I", "18h", 0.1604, 0.8396, 0.5766]], "relaxed_in": "r²SCAN+rVV10", "before_relaxation": {"source": "a calculated one from the Alexandria database", "space_group": "R-3m", "cell": {"a": 10.224, "c": 25.01}, "sites": [["Rb", "3a", 0, 0, 0], ["Rb", "9e", 0.5, 0, 0], ["Na", "3b", 0, 0, 0.5], ["Tl", "9d", 0.5, 0, 0.5], ["I", "6c", 0, 0, 0.2463], ["I", "18h", 0.1608, 0.8392, 0.5766]]}}, "values": {"formation_energy_eV_per_atom": -1.288, "energy_above_hull_meV_per_atom": 22, "cohesive_energy_eV_per_atom": 2.73, "band_gap_eV": 3.54, "density_g_per_cm3": 4.67, "volume_Å3_per_atom": 44.26, "magnetic_order": "none", "formation_energy_with_spin_orbit_eV_per_atom": -1.247, "band_gap_with_spin_orbit_eV": 3.19, "dimensions_of_bonding": 3, "is_polar": false, "nearest_neighbours_Å": {"Na–I": 3.35, "Tl–I": 3.49, "Rb–I": 3.59}, "neighbours": {"Rb1": "6 I at 3.72 Å [RbI₆ octahedron]", "Rb2": "6 I at 3.59 Å [RbI₆ octahedron, angles 84 to 96°]", "Na": "6 I at 3.35 Å [NaI₆ octahedron]", "Tl": "6 I at 3.49 Å [TlI₆ octahedron, angles 84 to 96°]", "I1": "3 Tl at 3.49 Å and 3 Rb at 3.59 Å", "I2": "1 Na at 3.35 Å, 2 Tl at 3.49 Å and 3 Rb (2 at 3.59 and 1 at 3.72 Å)"}, "lowest_mixture_of_other_formulas": [{"formula": "RbI", "space_group": "Fm-3m", "share_of_atoms": 0.5, "formation_energy_eV_per_atom": -1.71, "structure_is_from": "the Materials Project"}, {"formula": "TlI", "space_group": "Cmcm", "share_of_atoms": 0.375, "formation_energy_eV_per_atom": -0.724, "structure_is_from": "the Materials Project"}, {"formula": "NaI", "space_group": "Fm-3m", "share_of_atoms": 0.125, "formation_energy_eV_per_atom": -1.472, "structure_is_from": "the Materials Project"}], "energy_above_that_mixture_meV_per_atom": 22}, "notes_on_the_results": {"notes": ["Through its 6 I, Na shares edges with 6 Tl. Through its 6 I, Tl shares edges with 2 Na and 4 Tl. That count leaves out Rb.", "No moments survive from a start with parallel spins.", "Whether the band gap is direct is left open, since the calculated cell is nearly 4 copies of a smaller one, whose bands it folds together."], "on_the_method": {"known_error": "On compounds with a large volume per atom in our tests, it missed measured formation enthalpies by 0.06 eV per atom and volumes by 1.7% on average. Its competing phases and elements may have used any of our builds. Put on one zero, their energies agreed within 0.13 meV per atom in nine of ten, but about one magnetic run in fifty ended in another state."}}, "run_times": {"relaxation_and_ground_state": ["The learned potential PET-MAD, first guess at the structure, which DFT may not use (16 atoms): 9 s on 4 vCPUs (AMD EPYC).", "Our DFT code, r²SCAN+rVV10 single point, 2 runs (16 atoms): 13 s (2×2×2 k-mesh) and 26 s (16 k-points, spin-polarised) on 4 vCPUs (Intel Xeon).", "Our DFT code, r²SCAN+rVV10 relaxation, 2 runs (16 atoms): 10 s (4×4×4 k-mesh, 2 steps) and 16 s (16 k-points, 5 steps) on 16 vCPUs (Intel Xeon).", "Our DFT code, r²SCAN+rVV10 single point with band energies (16 atoms, 16 k-points, bands at 13 k-points): 11 s on 16 vCPUs (Intel Xeon).", "Our DFT code, r²SCAN+rVV10 single point with band energies (16 atoms, 16 k-points, bands at 9 k-points): 21 s on 4 vCPUs (Intel Xeon).", "Our DFT code, r²SCAN+rVV10+SOC single point with band energies, 2 runs (16 atoms, 2×2×2 k-mesh): 13 s (bands at 7 k-points) and 30 s (with a search for the band edges over many further k-points) on 16 vCPUs (Intel Xeon).", "Together these used 26 vCPU-minutes."]}}